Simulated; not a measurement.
{"material": "Al0.67Sc0.33N with Y on 8.33% of the cation sites, stress-free", "series": ["Wurtzites with 4 Y on cation sites, in a cell of 48 formula units, stress-free: the host changes", "Al0.67Sc0.33N with 4 X on cation sites, in a cell of 48 formula units, stress-free: the element X changes", "Al0.67Sc0.33N with n Y on cation sites, in a cell of 48 formula units, stress-free: the number n changes"], "method": "Plane-wave PAW DFT in our DFT code, with static nuclei, in a neutral periodic cell of 48 formula units, Al28Sc16Y4N48. Structures were searched with the learned potential PET-MAD, which also proposed the steps, and relaxed on r²SCAN+rVV10's forces at the k-point (¼, ¼, ¼). Values in r²SCAN, PBEsol and LDA are each relaxed again in that functional, on its own lattice, and HSE06's are single points on the r²SCAN+rVV10 structures. Energies, gaps and charges are taken on four k-points that include Γ, after a search for lower electronic states, which also tries spin in the main method, and in the others if the gap is narrow. A gap is between the last filled and the first empty level there, a defect's included. The smooth cutoff is centred at 570 eV, or 510 eV in HSE06. The cell's size and c/a are free, and it keeps its hexagonal or cubic shape. The cations are in one fixed quasi-random arrangement. Coordinations are Hoppe's effective ones, with their weighted bond lengths. The layered structure is the wurtzite's own cell, relaxed with each column's mean buckling held at zero, so it needn't be a minimum. Rock salt and zinc blende have a quasi-random arrangement of their own. Two cells' levels are lined up by the mean electrostatic potential at their N atoms. There is no vibrational, surface or interface energy.", "known_errors": ["The checks against measurements give mean differences, for r²SCAN+rVV10 unless another method is named. Our marks were set beforehand. A value's is in brackets, and changes between compositions or stresses have to be within 50% of their size, with 80% going the right way.", "The lattice constant a, against AlScN and GaScN films: 0.8% off on 13 values (mark 1%); the changes are 31% off; 9 of 9 go the right way. This met our marks.", "The ratio c/a, against AlScN, AlBN, GaScN and ZnMgO films: 0.9% off on 20 values (mark 1.5%); the changes are 33% off; 12 of 12 go the right way. This met our marks.", "The HSE06 gap, against AlScN, AlBN, AlYN and ZnMgO films: 12% off on 13 values (mark 10%); the changes are 39% off; 7 of 8 go the right way. This missed our marks.", "The dopant's share past which rock salt is lower than wurtzite, against where it first appears in films: 33% off on 4 values (mark 25%). This missed our marks. It's 49% against 35 to 40% in AlScN, 37% against 58% in ZnMgO, and 19% against 30% in AlCrN.", "Other dopants weren't checked, nor the effects of vacancies or strain.", "VASP's r²SCAN+rVV10 differs by 1% on 7 energies (of 339 meV per formula unit on average).", "In undoped crystals, on 33 energies (of 350 meV per formula unit on average), the differences from the RPA are 3% for r²SCAN+rVV10, 5% for r²SCAN, 9% for PBEsol, 6% for LDA and 4% for HSE06.", "A doped cell's stress-free phases are searched twice, the second time harder. So a lower form may remain.", "Another quasi-random arrangement of the dopants changed 36 energies between phases by 5% on average, and 27 meV per formula unit at most."], "energy_over_the_wurtzite_phase_meV_per_formula_unit": {"layered hexagonal (held flat)": {"r²SCAN+rVV10": 89.3, "r²SCAN": 98.8, "PBEsol": 56.0, "LDA": 49.7, "HSE06": 86.4, "methods_agree_on_the_sign": "yes"}, "rock salt": {"r²SCAN+rVV10": 126.3, "r²SCAN": 170.9, "PBEsol": 54.8, "LDA": 35.7, "HSE06": 137.2, "methods_agree_on_the_sign": "yes"}, "zinc blende": {"r²SCAN+rVV10": 132.7, "r²SCAN": 130.5, "PBEsol": 127.9, "LDA": 133.8, "HSE06": 135.7, "methods_agree_on_the_sign": "yes"}}, "lowest_of_these": {"r²SCAN+rVV10": "wurtzite", "r²SCAN": "wurtzite", "PBEsol": "wurtzite", "LDA": "wurtzite", "HSE06": "wurtzite"}, "changes": {"from": "AlN with Sc on 33.3% of the cation sites, stress-free", "the layered hexagonal (held flat) phase's energy over the wurtzite phase's, in meV per formula unit": {"r²SCAN+rVV10": 13.7, "r²SCAN": 12.5, "PBEsol": 15.3, "LDA": 18.7, "HSE06": 12.3, "methods_agree_on_the_sign": "yes"}, "the rock salt phase's energy over the wurtzite phase's, in meV per formula unit": {"r²SCAN+rVV10": 24.4, "r²SCAN": 23.5, "PBEsol": 28.4, "LDA": 32.4, "HSE06": 28.2, "methods_agree_on_the_sign": "yes"}, "the zinc blende phase's energy over the wurtzite phase's, in meV per formula unit": {"r²SCAN+rVV10": 29.1, "r²SCAN": 28.4, "PBEsol": 29.0, "LDA": 30.6, "HSE06": 28.8, "methods_agree_on_the_sign": "yes"}, "the wurtzite phase's gap, in eV": {"r²SCAN+rVV10": -0.21, "r²SCAN": -0.24, "PBEsol": -0.13, "LDA": -0.1, "HSE06": -0.25, "methods_agree_on_the_sign": "yes"}, "the wurtzite phase's last filled and first empty levels, in eV": {"HSE06": [0.1, -0.14]}}, "phases": {"wurtzite": {"search": "PET-MAD relaxed 51 starts, of which 51 kept this phase, and r²SCAN+rVV10 refined 2.", "r²SCAN+rVV10": {"a_A": 3.327, "c_A": 5.022, "c_over_a": 1.51, "mean_u": 0.3999, "least_and_most_buckling_of_a_column_A": [0.25, 0.64], "volume_per_cation_site_A3": 24.07, "by_element": {"Al": {"coordination": 4.0, "bond_A": 1.915, "bader_charge_e": 2.49}, "Sc": {"coordination": 4.0, "bond_A": 2.087, "bader_charge_e": 1.88}, "Y": {"coordination": 4.1, "bond_A": 2.215, "bader_charge_e": 1.96}, "N": {"coordination": 3.7, "bond_A": 1.97, "bader_charge_e": -2.24}}}, "r²SCAN": {"a_A": 3.329, "c_A": 5.043}, "PBEsol": {"a_A": 3.333, "c_A": 4.99}, "LDA": {"a_A": 3.31, "c_A": 4.934}, "gap_eV": {"r²SCAN+rVV10": 3.49, "r²SCAN": 3.51, "PBEsol": 3.06, "LDA": 3.04, "HSE06": 4.33}}, "layered hexagonal (held flat)": {"r²SCAN+rVV10": {"a_A": 3.487, "c_A": 4.376, "c_over_a": 1.255, "mean_u": 0.5, "least_and_most_buckling_of_a_column_A": [0.0, 0.0], "volume_per_cation_site_A3": 23.04, "by_element": {"Al": {"coordination": 4.4, "bond_A": 1.984, "bader_charge_e": 2.5}, "Sc": {"coordination": 4.8, "bond_A": 2.122, "bader_charge_e": 1.88}, "Y": {"coordination": 4.9, "bond_A": 2.23, "bader_charge_e": 1.95}, "N": {"coordination": 4.4, "bond_A": 2.039, "bader_charge_e": -2.25}}}, "r²SCAN": {"a_A": 3.492, "c_A": 4.384}, "PBEsol": {"a_A": 3.49, "c_A": 4.36}, "LDA": {"a_A": 3.463, "c_A": 4.32}, "gap_eV": {"r²SCAN+rVV10": 1.58, "r²SCAN": 1.6, "PBEsol": 1.17, "LDA": 1.1, "HSE06": 2.35}, "last_filled_and_first_empty_levels'_shifts_from_the_wurtzite_phase_eV": {"HSE06": [1.23, -0.75]}}, "rock salt": {"search": "PET-MAD relaxed 51 starts, of which 51 kept this phase, and r²SCAN+rVV10 refined 2.", "r²SCAN+rVV10": {"a_A": 4.301, "volume_per_cation_site_A3": 19.89, "by_element": {"Al": {"coordination": 5.7, "bond_A": 2.086, "bader_charge_e": 2.51}, "Sc": {"coordination": 5.8, "bond_A": 2.183, "bader_charge_e": 1.89}, "Y": {"coordination": 5.9, "bond_A": 2.266, "bader_charge_e": 1.96}, "N": {"coordination": 5.6, "bond_A": 2.125, "bader_charge_e": -2.26}}}, "r²SCAN": {"a_A": 4.308}, "PBEsol": {"a_A": 4.295}, "LDA": {"a_A": 4.259}, "gap_eV": {"r²SCAN+rVV10": 1.39, "r²SCAN": 1.43, "PBEsol": 0.9, "LDA": 0.82, "HSE06": 2.13}, "last_filled_and_first_empty_levels'_shifts_from_the_wurtzite_phase_eV": {"HSE06": [1.07, -1.13]}}, "zinc blende": {"search": "PET-MAD relaxed 51 starts, of which 51 kept this phase, and r²SCAN+rVV10 refined 2.", "r²SCAN+rVV10": {"a_A": 4.602, "volume_per_cation_site_A3": 24.36, "by_element": {"Al": {"coordination": 4.0, "bond_A": 1.92, "bader_charge_e": 2.48}, "Sc": {"coordination": 4.0, "bond_A": 2.081, "bader_charge_e": 1.86}, "Y": {"coordination": 4.0, "bond_A": 2.207, "bader_charge_e": 1.94}, "N": {"coordination": 3.7, "bond_A": 1.973, "bader_charge_e": -2.23}}}, "r²SCAN": {"a_A": 4.609}, "PBEsol": {"a_A": 4.601}, "LDA": {"a_A": 4.563}, "gap_eV": {"r²SCAN+rVV10": 2.89, "r²SCAN": 2.92, "PBEsol": 2.49, "LDA": 2.47, "HSE06": 3.67}, "last_filled_and_first_empty_levels'_shifts_from_the_wurtzite_phase_eV": {"HSE06": [0.0, -0.66]}}}, "r²SCAN+rVV10_structure_of_the_wurtzite_phase": {"cell_A": [[9.98, 0.0, 0.0], [0.0, 11.524, 0.0], [0.0, 0.0, 10.044]], "fractional_positions": {"Al": "0.9985 0.0083 0.0030; 0.1644 0.2386 0.0100; 0.9969 0.1556 0.2525; 0.9938 0.0020 0.5022; 0.1543 0.2449 0.4994; 0.9966 0.1515 0.7526; 0.1598 0.9272 0.2543; 0.9965 0.5015 0.5104; 0.9949 0.6741 0.7551; 0.1607 0.9224 0.7527; 0.3356 0.1685 0.2642; 0.5083 0.4078 0.2670; 0.5113 0.2453 0.5010; 0.3371 0.4940 0.0214; 0.4991 0.7592 0.0010; 0.5090 0.9239 0.2579; 0.5110 0.7570 0.5045; 0.5001 0.9155 0.7462; 0.8368 0.2378 0.0051; 0.6665 0.1610 0.2565; 0.6715 0.9978 0.5051; 0.8336 0.2334 0.5024; 0.6726 0.1548 0.7481; 0.8290 0.9271 0.2569; 0.6712 0.5073 0.5078; 0.8318 0.7548 0.5141; 0.6677 0.6831 0.7475; 0.8370 0.9241 0.7467", "Sc": "0.1646 0.4015 0.2417; 0.9991 0.4921 0.9992; 0.1675 0.7582 0.9817; 0.1634 0.7563 0.5113; 0.3271 0.0012 0.0093; 0.4963 0.2495 0.9965; 0.3347 0.9969 0.4798; 0.3318 0.1561 0.7326; 0.5009 0.4158 0.7275; 0.3401 0.6793 0.2355; 0.3354 0.5024 0.4751; 0.3463 0.6709 0.7514; 0.6654 0.0008 0.9928; 0.8271 0.4029 0.2590; 0.8299 0.7676 0.9857; 0.6629 0.6758 0.2541", "Y": "0.1747 0.4100 0.7529; 0.9957 0.6765 0.2464; 0.8322 0.4022 0.7325; 0.6591 0.5054 0.9894", "N": "0.9953 0.9993 0.1945; 0.1655 0.2231 0.1995; 0.9954 0.1615 0.4404; 0.1486 0.4090 0.4580; 0.0004 0.9953 0.6904; 0.1475 0.2290 0.6850; 0.0016 0.1670 0.9457; 0.1799 0.4046 0.9869; 0.9927 0.4905 0.2023; 0.1747 0.7757 0.1901; 0.9869 0.6641 0.4685; 0.1468 0.9242 0.4406; 0.0031 0.5189 0.7023; 0.1588 0.7580 0.7244; 0.9945 0.6660 0.9489; 0.1524 0.9337 0.9398; 0.3374 0.0047 0.2285; 0.5018 0.2470 0.2118; 0.3339 0.1825 0.4556; 0.5207 0.4091 0.4596; 0.3311 0.9804 0.6909; 0.5182 0.2364 0.6899; 0.3208 0.1682 0.9419; 0.4746 0.4160 0.9347; 0.3490 0.4909 0.2186; 0.5043 0.7739 0.1873; 0.3468 0.6852 0.4491; 0.5211 0.9131 0.4447; 0.3396 0.5095 0.6767; 0.5146 0.7618 0.6900; 0.3467 0.6562 0.9704; 0.4894 0.9113 0.9347; 0.6656 0.0049 0.2031; 0.8323 0.2279 0.1961; 0.6691 0.1600 0.4459; 0.8321 0.4102 0.4776; 0.6656 0.9948 0.6982; 0.8357 0.2127 0.6863; 0.6758 0.1712 0.9369; 0.8364 0.3939 0.9567; 0.6565 0.4962 0.2129; 0.8190 0.7757 0.1918; 0.6725 0.6706 0.4617; 0.8335 0.9182 0.4507; 0.6629 0.5237 0.7017; 0.8348 0.7602 0.7064; 0.6536 0.6905 0.9360; 0.8461 0.9378 0.9326"}}, "run_times": ["one phase's search with PET-MAD, and its r²SCAN+rVV10 relaxations in our DFT code, 6 runs (96 atoms): 153 to 267 s each on 8 vCPUs (AMD EPYC, Intel Xeon).", "one route's r²SCAN+rVV10 relaxations and elastic bands in our DFT code, with starts and steps from PET-MAD (96 atoms): 533 s on 8 vCPUs (AMD EPYC).", "r²SCAN+rVV10 single points in our DFT code, with a search for lower electronic states and Bader charges (96 atoms): 754 s on 16 vCPUs (Intel Xeon Platinum 8488C).", "the phases, bands and saddle relaxed again in r²SCAN, in our DFT code, with steps from PET-MAD (96 atoms): 1,794 s on 8 vCPUs (Intel Xeon).", "r²SCAN single points in our DFT code, with a search for lower electronic states (96 atoms): 248 s on 16 vCPUs (AMD EPYC).", "the phases, bands and saddle relaxed again in PBEsol, in our DFT code, with steps from PET-MAD (96 atoms): 663 s on 8 vCPUs (Intel Xeon).", "PBEsol single points in our DFT code, with a search for lower electronic states (96 atoms): 86 s on 16 vCPUs (Intel Xeon).", "the phases, bands and saddle relaxed again in LDA, in our DFT code, with steps from PET-MAD (96 atoms): 862 s on 8 vCPUs (Intel Xeon).", "LDA single points in our DFT code, with a search for lower electronic states (96 atoms): 64 s on 16 vCPUs (Intel Xeon).", "HSE06 single points in our DFT code, with a search for lower electronic states (96 atoms): 1,072 s on 16 vCPUs (AMD EPYC 9R45)."]}